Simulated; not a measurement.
{"formula": "Ca2Ir3CuGe4", "space_group": "P-4m2", "property": "relaxed structure and formation energy", "method": {"name": "r²SCAN", "program": "dft", "known_error": "On alloys and other crystals with few anions or none in our tests, it missed measured formation enthalpies by 0.05 eV per atom and volumes by 1.5% on average. Its competing phases and elements may have used any of our builds. Put on one zero, their energies agreed within 0.13 meV per atom in nine of ten, but about one magnetic run in fifty ended in another state."}, "notes": ["A learned potential took the relaxation's first steps, and DFT finished it. No distortion of lower symmetry was looked for, except any that an order of spins or orbitals brings, so the crystal may be unstable against one.", "The values with spin–orbit coupling rest on a further run, with no atom moved. All the others leave it out.", "The hull is built from a list of measured and predicted phases of these elements, in the same method. Most of those were relaxed by a learned potential and then loosely by DFT, which in a few left the potential's cell as it was.", "In our tests the cohesive energies of 22 transition metals missed by 0.4 eV per atom on average, and a compound carries its elements' errors in proportion.", "The states at the Fermi level are averaged over about 0.1 eV.", "A label such as Ir1 counts that element's sites, in the structure's order.", "The formation energy is relative to fcc Ca, fcc Ir, fcc Cu and diamond Ge.", "Our list of phases has no other structure of this formula, so none was compared."], "structure": {"cell": {"a": 4.207, "c": 10.141}, "sites": [["Ca", "2g", 0, 0.5, 0.2509], ["Ir", "1a", 0, 0, 0], ["Ir", "2g", 0, 0.5, 0.6293], ["Cu", "1b", 0.5, 0.5, 0], ["Ge", "1c", 0.5, 0.5, 0.5], ["Ge", "1d", 0, 0, 0.5], ["Ge", "2g", 0, 0.5, 0.8713]], "relaxed_in": "r²SCAN", "before_relaxation": {"source": "a calculated one from the Alexandria database", "space_group": "P-4m2", "cell": {"a": 4.26, "c": 10.19}, "sites": [["Ca", "2g", 0, 0.5, 0.2511], ["Ir", "1a", 0, 0, 0], ["Ir", "2g", 0, 0.5, 0.6288], ["Cu", "1b", 0.5, 0.5, 0], ["Ge", "1c", 0.5, 0.5, 0.5], ["Ge", "1d", 0, 0, 0.5], ["Ge", "2g", 0, 0.5, 0.8715]]}}, "values": {"formation_energy_eV_per_atom": -0.574, "energy_above_hull_meV_per_atom": 82, "cohesive_energy_eV_per_atom": 5.07, "band_gap_eV": 0.0, "states_at_fermi_level_per_eV_per_atom": 0.52, "unenhanced_sommerfeld_coefficient_mJ_per_K2_per_mol_of_atoms": 1.22, "density_g_per_cm3": 9.35, "volume_Å3_per_atom": 17.95, "magnetic_order": "none", "formation_energy_with_spin_orbit_eV_per_atom": -0.566, "band_gap_with_spin_orbit_eV": 0.0, "states_at_fermi_level_with_spin_orbit_per_eV_per_atom": 0.51, "dimensions_of_bonding": 3, "is_polar": false, "nearest_neighbours_Å": {"Ir–Ge": 2.45, "Cu–Ge": 2.48, "Ca–Ir": 3.21}, "neighbours": {"Ca": "6 Ir (4 at 3.21 and 2 at 3.30 Å), 8 Ge (4 at 3.22 and 4 at 3.29 Å) and 2 Cu at 3.30 Å [1 more Ge at 3.85 Å]", "Ir1": "4 Ge at 2.48 Å, 4 Cu at 2.97 Å and 4 Ca at 3.30 Å", "Ir2": "5 Ge (1 at 2.45 and 4 at 2.48 Å) and 4 Ca at 3.21 Å", "Cu": "4 Ge at 2.48 Å, 4 Ir at 2.97 Å and 4 Ca at 3.30 Å", "Ge1 and Ge2": "4 Ir at 2.48 Å, 4 Ge at 2.97 Å and 4 Ca at 3.29 Å [distorted cuboctahedron]", "Ge3": "3 Ir (1 at 2.45 and 2 at 2.48 Å), 2 Cu at 2.48 Å and 4 Ca at 3.22 Å [1 more Ca at 3.85 Å]"}, "shortest_distances_of_other_pairs_Å": {"Ir–Ir": 3.97}, "lowest_mixture_of_other_formulas": [{"formula": "CaIr2Ge2", "space_group": "I4/mmm", "share_of_atoms": 0.75, "formation_energy_eV_per_atom": -0.736, "structure_is_from": "the Materials Project"}, {"formula": "CaCu2Ge2", "space_group": "I4/mmm", "share_of_atoms": 0.25, "formation_energy_eV_per_atom": -0.414, "structure_is_from": "the Materials Project"}], "energy_above_that_mixture_meV_per_atom": 82}, "notes_on_the_results": {"notes": ["No lower state came from starting with parallel or opposed spins."]}, "run_times": {"relaxation_and_ground_state": ["The learned potential PET-MAD, first guess at the structure, which DFT may not use (10 atoms): 12 s on 4 vCPUs (AMD EPYC).", "r²SCAN single point, 9 runs (10 atoms): from 21 s (196 k-points, light settings) to 47 s (196 k-points, spin-polarised, light settings) on 4 vCPUs (Intel Xeon), summing to 5.1 min.", "r²SCAN single point, 3 runs (20 atoms, spin-polarised, light settings): from 27 s (98 k-points) to 42 s (108 k-points) on 16 vCPUs (Intel Xeon), summing to 1.8 min.", "r²SCAN relaxation (10 atoms, 256 k-points, 5 steps): 10 s on 16 vCPUs (AMD EPYC).", "r²SCAN single point with band energies (10 atoms, 256 k-points, bands at 126 k-points): 19 s on 16 vCPUs (Intel Xeon).", "r²SCAN single point with density of states (10 atoms, 147 k-points, 1,176-point k-mesh for the density of states): 58 s on 4 vCPUs (Intel Xeon).", "r²SCAN+SOC single point with density of states (10 atoms, 147 k-points, 1,176-point k-mesh for the density of states): 27 s on 16 vCPUs (AMD EPYC).", "Together these used 68 vCPU-minutes."]}}